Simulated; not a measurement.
{"material": "amorphous Ga₁₃Te₆₉Se₁₈", "nominal_atomic_percent": {"Ga": 13.0, "Se": 18.0, "Te": 69.0}, "how_its_cells_were_made": "A learned potential (a NEP) cooled 6 melts of about 100 atoms (starting temperature 1200 K) at 0.7 K/ps, under 0.3 GPa, and another, PET-MAD, annealed them. VASP, in r²SCAN+rVV10 without spin, then relaxed each glass's atoms and volume at 0 K. The melts were cooled under a load, which was chosen to bring six trial glasses near their measured densities. So fast a quench leaves more disorder than a real glass has, and the composition may really crystallise or unmix.", "cell": "Number 6 of 6. One cell's values scatter about the glass's.", "atoms_in_the_cell": {"Ga": 14, "Se": 18, "Te": 70}, "structure": {"method": "A learned potential's quench, last relaxed in r²SCAN+rVV10 by our DFT code.", "cubic_cell_side_angstrom": 15.082, "positions_angstrom": {"Ga": [[9.79, 4.29, 7.9], [0.41, 2.78, 10.5], [6.4, 2.67, 8.6], [6.66, 14.09, 8.72], [9.33, 1.35, 10.33], [8.91, 0.59, 6.85], [14.98, 0.28, 1.46], [14.74, 0.21, 7.62], [13.77, 4.52, 7.74], [8.11, 4.86, 11.27], [12.77, 14.89, 10.28], [10.9, 6.36, 15.05], [2.45, 1.49, 13.46], [3.92, 4.08, 10.74]], "Se": [[8.79, 13.55, 7.9], [4.07, 3.02, 8.65], [13.81, 2.31, 6.68], [0.22, 1.01, 14.27], [7.61, 4.8, 8.89], [6.91, 1.85, 6.4], [2.01, 3.57, 12.25], [5.57, 12.09, 9.56], [0.56, 4.78, 9.19], [11.14, 8.78, 0.19], [9.77, 3.2, 11.8], [6.95, 0.96, 10.29], [10.45, 14.37, 11.0], [1.04, 14.71, 5.69], [11.76, 5.27, 8.96], [10.4, 1.95, 8.22], [13.0, 13.8, 8.17], [3.32, 0.66, 2.05]], "Te": [[1.94, 12.38, 15.0], [1.65, 5.57, 5.39], [7.2, 1.71, 2.85], [14.95, 2.66, 2.82], [13.06, 2.23, 11.15], [13.44, 8.06, 12.54], [14.12, 6.24, 5.78], [3.54, 10.07, 4.12], [11.14, 14.88, 13.59], [14.93, 10.38, 14.48], [3.67, 14.79, 12.01], [3.19, 7.24, 7.21], [10.95, 10.48, 10.82], [10.55, 9.1, 3.35], [5.14, 5.3, 5.17], [1.44, 2.2, 5.56], [7.26, 12.66, 12.41], [7.85, 8.89, 2.51], [9.4, 5.31, 5.49], [12.23, 12.88, 5.02], [11.66, 12.47, 2.3], [7.04, 8.65, 10.73], [0.34, 11.35, 10.49], [0.98, 6.51, 0.76], [12.24, 0.04, 1.48], [0.83, 7.13, 11.41], [4.99, 11.96, 0.79], [8.19, 14.9, 1.08], [13.72, 10.3, 5.23], [9.49, 9.6, 5.9], [1.12, 13.23, 2.41], [1.01, 8.22, 2.89], [10.15, 0.07, 4.63], [9.59, 12.32, 14.11], [9.58, 2.93, 14.69], [5.92, 4.05, 12.54], [6.1, 13.58, 4.63], [1.15, 8.87, 8.22], [3.86, 6.72, 10.35], [9.35, 7.14, 11.64], [9.46, 3.5, 2.47], [4.68, 9.27, 1.6], [11.06, 7.62, 7.51], [8.66, 9.33, 14.87], [11.34, 2.53, 4.42], [4.84, 6.03, 2.55], [3.37, 12.69, 8.34], [5.74, 14.92, 13.94], [2.36, 8.63, 13.32], [5.73, 11.0, 5.5], [7.54, 12.44, 2.24], [4.75, 14.83, 7.05], [11.98, 5.71, 12.72], [4.37, 2.09, 0.15], [2.41, 4.39, 2.13], [3.95, 2.35, 3.97], [13.08, 12.41, 13.81], [12.55, 9.57, 8.73], [5.98, 10.28, 13.06], [8.57, 10.62, 9.47], [1.39, 0.53, 9.58], [4.71, 6.69, 13.14], [14.11, 10.14, 2.27], [14.78, 13.72, 11.83], [8.43, 5.43, 15.0], [12.13, 5.25, 2.02], [13.58, 3.41, 0.45], [7.54, 7.41, 5.78], [2.79, 10.96, 11.73], [1.19, 10.98, 6.37]]}}, "density": {"method": "The volume that VASP's r²SCAN+rVV10 gave after the learned potential's quench.", "known_error": "It was about 4% under the measured density in 32 chalcogenide glasses and films.", "g_per_cm3": 5.48}, "thermal_conductivity": {"method": "Calculated by the harmonic theory of Allen and Feldman, in r²SCAN+rVV10 without spin, by our plane-wave PAW DFT code. That relaxed the cell's atoms again at its volume, to 0.003 eV/Å, and found its force constants by perturbation theory, at 420 eV and Γ. They were interpolated to 4×4×4 wavevectors. The long-ranged forces of the Born charges are left out in this cell, where the filled and empty levels at that k-point, which may be a defect's, lie within 0.5 eV, and the levels there are smeared by 0.05 eV. A mode's diffusivity sums its couplings to the others by the heat flux, and we gave that sum's delta function a Gaussian's standard deviation of 0.29 meV, which is four spacings of the lower half of the modes. The modes have Bose–Einstein statistics, and the structure is frozen at every temperature. Anharmonicity, the long free paths of sound waves, any electrons' heat and a film's interfaces are left out.", "known_error": "It usually reads low, and it failed its check on changes. For about 35 chalcogenide glasses and films at room temperature, it gave a median of about 0.75 of the measured value, and 0.6 to 1.15 for eight in ten. Most bulk selenides read about 0.7, as did Ge₂Sb₂Te₅, the best-measured film, while one laboratory's films and two Te-rich glasses mostly read high. It followed the changes among bulk Ge–Ga–Se glasses, but among like tellurides it did worse than assuming none. Other temperatures are unchecked, and many such glasses soften or crystallise below 600 K.", "at_300_k_w_per_m_k": 0.137, "along_x_y_and_z_at_300_k_w_per_m_k": [0.149, 0.13, 0.132], "by_temperature_w_per_m_k": {"100 K": 0.129, "150 K": 0.134, "200 K": 0.136, "250 K": 0.137, "300 K": 0.137, "400 K": 0.138, "500 K": 0.138, "600 K": 0.138}}, "run_times": ["r²SCAN+rVV10 relaxation, perturbation theory and Allen–Feldman sums in our DFT code (102 atoms): 5,458 s on 16 vCPUs (AMD EPYC)."]}